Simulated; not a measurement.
{"molecule": "Ti(SiMe3)Cl3", "what": "The cross section and rate for the ionisation of trichloro(trimethylsilyl)titanium by electrons, with its polarisability, in the gas", "formula": "C3H9Cl3SiTi", "ligands": {"SiMe3": "trimethylsilyl"}, "about": "Each species is calculated as one molecule in vacuum, in its lowest form found. Molecules are chosen to fill series, and some have never been made.", "series": ["The ions of M(SiMe3)Cl3, in the gas", "The ions of TiCl3X, in the gas"], "method": {"structure": "The lowest form found of the neutral, a singlet, from starts that the learned potential OrbMol-v2 proposed. It was relaxed in ωB97X-D3(BJ), in PySCF.", "cross_section": "The binary-encounter-Bethe (BEB) model of Kim and Rudd (Phys. Rev. A 50, 3954), a formula with no fitted constant, on the binding and kinetic energies of Hartree–Fock orbitals from PySCF 2.15.1. Those are in def2-TZVP. The level with the largest share (98%) of the orbital that ωB97X-D3(BJ)'s ion lacks is moved to ωB97M-V's vertical ionisation energy, as is any that lies above that, and the others keep Hartree–Fock's energies, which are often too deep. The rates depend strongly on those levels, so they're rougher than the peak. It's the total over all the ions that a collision gives, but leaves out excitation followed by autoionisation. Orbitals of like energies are listed together. Atoms beyond Ne have that basis uncontracted, and SBKJC core potentials, after Huo and Kim (Chem. Phys. Lett. 319, 576). Ionisation from those cores is left out.", "on_G₀W₀'s_levels": "The same sum, on ωB97X-D3(BJ)'s orbitals in that basis, with their binding energies from PySCF's G₀W₀ (density-fitted, by analytic continuation), and with no level moved. Each estimates a band of the photoelectron spectrum, without spin–orbit coupling, though beyond about 20 eV a real band often breaks up into satellites. Levels that DFT puts deeper than 40 eV only keep DFT's energies, and are marked so. A level's make-up is Löwdin's, in the free atoms' orbitals.", "dipole_and_polarisability": "ωB97M-V without its VV10 term, in PySCF, with all electrons in x2c-TZVPPall and diffuse functions. The polarisability is the electronic part alone, from the dipole in small static fields."}, "checks_against_measurements": ["On 1 measured peak cross section of a transition metal's compound, BEB on Hartree–Fock's levels is off by 0.30 Å² (2.0%), but that is too few to judge. BEB on G₀W₀'s levels is off by 9.7%.", "The rates, and the cross sections away from the peak, aren't checked.", "On 23 measured first photoelectron bands of transition metals' compounds (mostly closed shells), G₀W₀ is off by a mean of 0.25 eV (2.6%) and at most 0.7 eV, which passes the limit of 5% that was set beforehand. Their deeper levels aren't checked.", "On 16 measured polarisabilities (of hydrides, halides, three metallocenes and OsO4), ωB97M-V is off by a mean of 0.31 Å³ (3.6%), which passes the limit of 6% that was set beforehand, as do its trends. It had no case like this one, so this counts as unchecked."], "vertical_ionisation_energy_eV": {"ωB97M-V": 8.72, "PBE0-D3(BJ)": 8.47, "r²SCAN-D4": 8.27, "B2GP-PLYP-D3(BJ)": 8.66}, "Hartree–Fock_orbitals_[binding_eV,kinetic_eV,electrons]": [[10.3, 53.3, 2, "moved to the ionisation energy"], [12.3, 27.8, 4], [12.4, 23.8, 2], [13.0, 23.6, 6], [13.2, 22.7, 4], [14.0, 29.9, 4], [14.8, 27.2, 4], [15.2, 25.4, 4], [15.9, 23.5, 6], [17.6, 20.5, 2], [25.6, 33.1, 4], [26.8, 28.3, 2], [29.3, 15.9, 6], [52.5, 65.8, 6], [82.8, 37.4, 2], [305.3, 435.9, 6]], "BEB_cross_section_Å²": {"10 eV": 0.167, "12 eV": 0.432, "15 eV": 2.42, "20 eV": 8.2, "30 eV": 16.1, "50 eV": 22.4, "70 eV": 23.6, "100 eV": 22.9, "200 eV": 18.0, "500 eV": 10.4, "1000 eV": 6.29}, "its_peak": {"eV": 72, "Å²": 23.6}, "BEB_rate_coefficient_for_Maxwellian_electrons_m³_per_s": {"kT = 2 eV": {"value": 4.2e-16, "with_the_methods'_highest_and_lowest_ionisation_energies": [4.2e-16, 4.9e-16]}, "kT = 3 eV": {"value": 3.8e-15, "with_the_methods'_highest_and_lowest_ionisation_energies": [3.8e-15, 4.1e-15]}, "kT = 5 eV": {"value": 2.8e-14, "with_the_methods'_highest_and_lowest_ionisation_energies": [2.8e-14, 2.9e-14]}, "kT = 10 eV": {"value": 1.6e-13, "with_the_methods'_highest_and_lowest_ionisation_energies": [1.6e-13, 1.6e-13]}}, "on_G₀W₀'s_levels": {"G₀W₀_levels_[binding_eV,kinetic_eV,electrons,make-up]": [[8.9, 54.0, 2, "45% Ti 3d, 25% Si 3p"], [11.3, 28.7, 4, "64% C 2p"], [11.6, 24.2, 2, "99% Cl 3p"], [12.1, 24.6, 6, "84% Cl 3p"], [12.3, 24.0, 4, "92% Cl 3p"], [12.9, 33.1, 4, "79% Cl 3p"], [13.6, 27.7, 2, "49% Cl 3p, 24% C 2p"], [13.7, 27.6, 2, "35% C 2p, 34% Cl 3p"], [14.2, 25.8, 4, "58% C 2p, 36% H 1s"], [14.7, 23.6, 6, "57% C 2p, 31% H 1s"], [15.9, 20.6, 2, "50% C 2p, 27% Si 3s"], [22.3, 33.9, 4, "52% C 2s, 37% H 1s"], [23.2, 28.3, 2, "48% C 2s, 32% H 1s"], [24.5, 16.2, 6, "91% Cl 3s"], [45.6, 65.0, 6, "98% Ti 3p", "DFT's"], [70.9, 36.9, 2, "97% Ti 3s", "DFT's"], [279.3, 435.5, 6, "99% C 1s", "DFT's"]], "BEB_cross_section_Å²": {"10 eV": 0.142, "12 eV": 0.584, "15 eV": 3.83, "20 eV": 10.6, "30 eV": 19.3, "50 eV": 25.9, "70 eV": 27.0, "100 eV": 25.9, "200 eV": 20.1, "500 eV": 11.5, "1000 eV": 6.94}, "its_peak": {"eV": 69, "Å²": 27.0}, "BEB_rate_coefficient_for_Maxwellian_electrons_m³_per_s": {"kT = 2 eV": 5.8e-16, "kT = 3 eV": 5.2e-15, "kT = 5 eV": 3.6e-14, "kT = 10 eV": 1.9e-13}, "agreement": "Its first level, at 8.86 eV, is 2% above ωB97M-V's vertical ionisation energy. Its peak is 14% above that on Hartree–Fock's levels, and its rate at kT = 3 eV is 37% above theirs."}, "in_ωB97M-V": {"dipole_moment_D": 1.98, "mean_polarisability_Å³": 21.6}, "atoms_in_ωB97X-D3(BJ)_Å": "Ti 0.000 0.000 0.000; C -0.529 3.267 -1.286; Si 0.585 1.809 -1.643; C 2.385 2.236 -1.376; C 0.288 1.118 -3.355; H -1.589 2.997 -1.409; H -0.300 4.089 -1.986; H -0.382 3.638 -0.261; H 2.558 2.607 -0.354; H 3.031 1.361 -1.540; H 2.689 3.026 -2.084; H 0.920 0.237 -3.542; H -0.764 0.825 -3.488; H 0.530 1.883 -4.111; Cl 1.457 -1.433 -0.777; Cl -2.088 -0.157 -0.628; Cl 0.499 1.181 1.770", "run_times": ["ωB97X-D3(BJ) relaxations of a neutral species, with its vibrations, and its single points in four functionals and with spin–orbit coupling, and its ions at that structure, its Hartree–Fock orbitals and its dipole in small fields, in PySCF (17 atoms): 1,652 s on 8 vCPUs (AMD EPYC).", "ωB97X-D3(BJ) single points of a neutral and its cation, with the neutral's Hartree–Fock orbitals and G0W0 levels, in PySCF (17 atoms): 298 s on 8 vCPUs (AMD EPYC)."]}